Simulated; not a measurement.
{"formula": "Rb2CeUN4", "space_group": "P2/m", "property": "relaxed structure and formation energy", "method": {"name": "r²SCAN", "program": "dft", "known_error": "On compounds of Pa to Cm in our tests, with or without rVV10, it missed over 50 measured formation enthalpies by 0.07 to 0.08 eV per atom and 147 volumes by 2.2% on average. Its competing phases and elements may have used any of our builds. Put on one zero, their energies agreed within 0.13 meV per atom in nine of ten, but about one magnetic run in fifty ended in another state."}, "notes": ["A learned potential took the relaxation's first steps, and DFT finished it. No distortion of lower symmetry was looked for, except any that an order of spins or orbitals brings, so the crystal may be unstable against one.", "The values with spin–orbit coupling rest on a further run, with no atom moved. All the others leave it out. With Pa to Cm we haven't tested the coupling's effect on the formation energy against measurement, and it can differ much between functionals and between programs.", "The hull is built from a list of measured and predicted phases of these elements, in the same method. Most of those were relaxed by a learned potential and then loosely by DFT, which in a few left the potential's cell as it was.", "In our tests the cohesive energies of Th to Cm missed by up to 1 eV per atom.", "A label such as Rb1 counts that element's sites, in the structure's order.", "The formation energy is relative to bcc Rb, fcc Ce, α-U and N₂ molecules.", "Our list of phases has no other structure of this formula, so none was compared.", "In our tests against measurement, r²SCAN bound U₂N₃ too strongly, by 0.12 to 0.15 eV per atom, though it had UN's formation energy right.", "Uranium has no stable isotope, so this crystal is radioactive.", "The gap in r²SCAN is typically 20 to 30% too narrow, by our tests.", "With spin–orbit coupling a gap in r²SCAN is usually too narrow, so it needn't be nearer the real one than the gap without."], "values": {"formation_energy_eV_per_atom": -1.125, "energy_above_hull_meV_per_atom": 0, "cohesive_energy_eV_per_atom": 4.89, "band_gap_eV": 1.23, "gap_is_direct": false, "least_direct_gap_eV": 1.36, "density_g_per_cm3": 6.8, "volume_Å3_per_atom": 18.48, "magnetic_order": "none", "formation_energy_with_spin_orbit_eV_per_atom": -1.151, "band_gap_with_spin_orbit_eV": 1.04, "least_direct_gap_with_spin_orbit_eV": 1.15, "dimensions_of_bonding": 3, "is_polar": false, "nearest_neighbours_Å": {"U–N": 2.11, "Ce–N": 2.36, "Rb–N": 3.01}, "neighbours": {"Rb1": "6 N (4 at 3.13 and 2 at 3.21 Å)", "Rb2": "6 N (2 at 3.01 and 4 at 3.06 Å)", "Ce": "6 N (2 at 2.36 and 4 at 2.41 Å), 4 U at 3.56 Å and 2 Ce at 3.61 Å", "U": "6 N (2 at 2.11 and 4 at 2.28 Å), 4 Ce at 3.56 Å and 2 U at 3.61 Å [UN₆ octahedron, angles 76 to 104°]", "N1": "1 U at 2.11 Å, 2 Ce at 2.41 Å and 3 Rb (2 at 3.06 and 1 at 3.21 Å)", "N2": "2 U at 2.28 Å, 1 Ce at 2.36 Å and 3 Rb (1 at 3.01 and 2 at 3.13 Å)"}, "shortest_distances_of_other_pairs_Å": {"Rb–Rb": 3.56, "Rb–Ce": 3.92, "Rb–U": 3.92}, "lowest_mixture_of_other_formulas": [{"formula": "Ce3UN6", "space_group": "R-3", "share_of_atoms": 0.417, "formation_energy_eV_per_atom": -1.613, "structure_is_from": "Alexandria"}, {"formula": "UN2", "space_group": "Fm-3m", "share_of_atoms": 0.25, "formation_energy_eV_per_atom": -1.558, "structure_is_from": "the Materials Project"}, {"formula": "Rb", "share_of_atoms": 0.208}, {"formula": "RbN2", "space_group": "Cmcm", "share_of_atoms": 0.125, "formation_energy_eV_per_atom": -0.19, "structure_is_from": "Alexandria"}], "energy_above_that_mixture_meV_per_atom": -39}, "structure": {"cell": {"a": 6.145, "b": 3.609, "c": 6.957, "beta": 106.66}, "sites": [["Rb", "1a", 0, 0, 0], ["Rb", "1e", 0.5, 0.5, 0], ["Ce", "1f", 0, 0.5, 0.5], ["U", "1g", 0.5, 0, 0.5], ["N", "2m", 0.2489, 0, 0.6522], ["N", "2n", 0.2959, 0.5, 0.345]], "relaxed_in": "r²SCAN", "before_relaxation": {"source": "a calculated one from the Alexandria database", "space_group": "P2/m", "cell": {"a": 6.193, "b": 3.62, "c": 6.996, "beta": 106.83}, "sites": [["Rb", "1a", 0, 0, 0], ["Rb", "1e", 0.5, 0.5, 0], ["Ce", "1f", 0, 0.5, 0.5], ["U", "1g", 0.5, 0, 0.5], ["N", "2m", 0.2467, 0, 0.6511], ["N", "2n", 0.2981, 0.5, 0.3463]]}}, "notes_on_the_results": {"notes": ["Through its 6 N, Ce shares edges with 2 Ce and 4 U. Through its 6 N, U shares edges with 4 Ce and 2 U. That count leaves out Rb.", "No moments survive from a start with parallel spins.", "The band gap is indirect, from Γ to the zone-boundary point k = (0, 0, 0.5). The least direct gap lies at a point near k = (0.07, 0, 0.23). Here k is in the reciprocal axes of the conventional cell."]}, "run_times": {"relaxation_and_ground_state": ["The learned potential PET-OMat, first guess at the structure, which DFT may not use (8 atoms): 8 s on 4 vCPUs (Intel Xeon).", "r²SCAN single point, 3 runs (8 atoms): from 6 s (36 k-points) to 22 s (72 k-points, spin-polarised) on 4 vCPUs (Intel Xeon), summing to 41 s.", "r²SCAN relaxation (8 atoms, 72 k-points, 10 steps): 59 s on 4 vCPUs (Intel Xeon).", "r²SCAN single point with band energies, 3 runs (8 atoms, 72 k-points): from 7 s (bands at 36 k-points) to 25 s (bands at 137 k-points) on 4 vCPUs (Intel Xeon), summing to 47 s.", "r²SCAN+SOC single point with band energies (8 atoms, 36 k-points, bands at 15 k-points): 23 s on 4 vCPUs (Intel Xeon).", "r²SCAN+SOC single point with band energies (8 atoms, 36 k-points, with a search for the band edges over many further k-points): 12 s on 16 vCPUs (Intel Xeon).", "Together these used 15 vCPU-minutes."]}}